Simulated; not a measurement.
{"material": "amorphous SiO₂/largely crystalline HfO₂ with an oxide layer of 50% Cs and 50% Hg", "family": "dipole layers between amorphous silica and largely crystalline hafnia", "design": {"dopant": "Hg", "codopant": "Cs", "share": 50}, "added_cations_1e14_per_cm2": {"Cs": 3.63, "Hg": 3.63}, "method": "Learned potentials made this structure. NEP89 quenched the two films, and PET-MAD relaxed them, and then, with every mass set to 25 u, melted the middle of the stack at 5000 K, held it at 3200 K for 4.5 ps, cooled it to 1400 K in 9 ps and then to 100 K, and relaxed it. r²SCAN at 500 eV (PAW, Γ point, dipole correction) then relaxed it for up to 12 steps, towards 0.12 eV/Å. Atoms tagged 0 stayed where the potentials put them, and those tagged 2 moved as one body. The undoped stacks' and crystalline oxides' values were calculated beforehand in the DFT code, with the same PAW files. A threshold shift is the vacuum step of a blank, which is the same stack with a layer of HfO₂, less this stack's.", "check_against_measurements": "This method missed its check: for six elements, differences between mean shifts were 0.32 V off, where 0.25 was allowed and predicting no change gives 0.44. That supports a large change's direction, and not its size. The other quantities are unchecked. No measured shift was compared for Cs. No measured shift was compared for Hg.", "limits": "There is no silicon channel, gate metal or fixed charge, and the layer was put at the interface by hand. The potentials have no explicit long-range electrostatics. PET-MAD's energies favour large dipoles more than r²SCAN's do, so it probably exaggerates differences between layers. The slab's free faces can set its gap. The melt's height is fixed by an assumed volume for each oxide, which the added thickness mostly repeats.", "note": "This is one small glass. Its step scatters from glass to glass by 0.6 to 1.2 V, depending on the layer, so only the mean of many is a prediction. A state's shares are as the DFT code divides it among the atoms, and another division would give other shares.", "zero_of_the_shifts": "The blank only adds HfO₂ to HfO₂, which should shift nothing, yet its vacuum step lies 0.26 ± 0.05 V from that of the stack with no layer, for an unknown cause. So the zero of these shifts is unsure by about that much, and those from the blank were mostly more negative than the measured ones.", "threshold_shift_of_all_cells_V": {"mean": -1.656, "standard_error": 0.107, "cells": 99, "mean_from_the_stack_with_no_layer": -1.392}, "r2SCAN": {"vacuum_step_hafnia_less_silica_eV": 0.789, "slab_gap_eV": 1.376, "highest_filled_state_shares": {"O": 0.95, "Si": 0.0, "Hf": 0.05, "Cs": 0.0, "Hg": 0.0}, "lowest_empty_state_shares": {"O": 0.49, "Si": 0.03, "Hf": 0.03, "Cs": 0.03, "Hg": 0.42}, "threshold_shift_V": -1.585, "largest_force_left_eV_per_angstrom": 0.864, "dopants": {"Cs": {"effective_coordination_number": 5.33, "oxygen_bond_angstrom": 3.14, "share_of_its_oxygens_on_Si": 0.33, "share_of_its_oxygens_on_Hf": 0.67}, "Hg": {"effective_coordination_number": 2.1, "oxygen_bond_angstrom": 2.016, "share_of_its_oxygens_on_Si": 0.25, "share_of_its_oxygens_on_Hf": 0.62}}, "Si_O_Si_bridges": 46, "oxygens_on_one_Si": 4, "O_O_bonds": 0}, "structure_from_the_learned_potentials": {"cell_angstrom": [10.5, 10.5, 30.0], "elements": "O Si O O Si O O O Si O O O Si Si O O Si O O Si Si Si O O O O O O O Si Si O O Si O Si Si O Si O O O O O O O Si O O Si O Si O Si O Si O O O Si O O O Si O O Si Si O O O O O O Hf O O Hf O Hf O Hf O O Hf O O O O O O Hf O O Hf Hf O O Hf O Hf O O O O O O Hf Hf Hf O Hf O Hf Hf O Hf O O O O Hf O O O Hf Hf O O Hf O O O Hf O O Hf O O O Hf O O O O Cs Hg O O Cs Hg Cs Cs Hg Hg O O O", "tags": "11101001111001111000000001101101110011010000100011111010011010010000101122212222121121212211212111112211211111222112112211221221122212111222122111111111111111", "positions_angstrom": [[9.956, 8.156, 12.5], [10.477, 0.047, 11.315], [5.968, 6.151, 9.257], [5.727, 4.44, 7.44], [4.912, 8.764, 11.529], [9.86, 3.636, 6.04], [4.069, 10.345, 7.778], [8.082, 7.623, 10.706], [0.927, 2.058, 13.039], [6.862, 3.821, 9.791], [5.227, 7.765, 12.725], [3.89, 1.062, 5.436], [5.192, 7.603, 6.224], [6.086, 0.9, 10.908], [0.928, 4.703, 10.058], [3.186, 5.832, 9.339], [1.561, 6.085, 9.439], [2.062, 2.992, 5.789], [9.553, 6.292, 6.198], [6.739, 4.906, 8.597], [4.602, 10.347, 6.233], [10.162, 10.208, 6.666], [0.714, 2.523, 7.976], [4.682, 3.587, 5.352], [3.867, 2.398, 7.694], [7.85, 6.527, 13.198], [2.372, 1.574, 12.459], [0.279, 1.008, 5.868], [8.833, 2.202, 8.989], [8.556, 8.693, 9.557], [3.622, 2.554, 6.075], [1.22, 7.297, 10.443], [4.904, 1.551, 11.826], [8.827, 7.038, 12.077], [6.201, 0.14, 6.401], [4.479, 6.776, 9.068], [1.054, 7.968, 11.974], [0.49, 1.325, 10.399], [4.22, 1.172, 8.72], [3.182, 1.06, 9.956], [7.399, 4.626, 5.464], [4.439, 8.884, 5.526], [8.222, 4.952, 7.911], [5.248, 6.187, 5.429], [5.704, 1.235, 9.35], [1.017, 6.368, 7.905], [5.783, 4.693, 5.847], [9.318, 7.638, 8.533], [9.895, 5.826, 11.809], [10.459, 4.428, 11.339], [3.709, 9.785, 11.921], [3.446, 0.83, 11.559], [9.271, 9.852, 10.485], [8.778, 4.847, 6.364], [6.163, 9.801, 11.166], [7.301, 9.563, 6.903], [8.658, 9.953, 6.125], [0.752, 3.595, 12.483], [1.924, 7.292, 13.079], [10.303, 7.266, 7.289], [7.461, 1.66, 11.208], [10.142, 0.188, 8.22], [4.367, 7.405, 7.594], [8.042, 2.821, 10.242], [7.586, 9.566, 8.506], [0.325, 8.695, 6.635], [10.347, 1.604, 8.987], [0.586, 2.57, 6.36], [9.147, 3.56, 11.097], [6.732, 8.081, 6.501], [1.22, 9.569, 11.552], [4.456, 7.948, 10.196], [8.741, 9.53, 22.634], [5.241, 6.807, 22.833], [1.742, 8.281, 24.219], [5.151, 8.137, 18.997], [3.483, 1.885, 24.643], [10.488, 0.445, 23.113], [5.234, 4.278, 22.636], [10.488, 5.694, 23.12], [0.083, 5.445, 20.912], [5.244, 8.28, 24.223], [3.478, 5.652, 20.975], [1.687, 0.106, 19.042], [6.989, 0.443, 23.12], [7.65, 8.054, 19.967], [6.987, 1.883, 24.648], [8.944, 2.729, 18.098], [10.491, 9.576, 24.586], [1.739, 6.806, 22.831], [0.895, 1.668, 17.133], [8.782, 6.458, 20.341], [1.738, 1.557, 22.827], [10.427, 0.284, 20.942], [8.735, 3.03, 24.224], [1.498, 9.107, 20.377], [3.502, 0.341, 21.084], [9.063, 10.427, 18.62], [7.47, 4.006, 18.179], [3.411, 8.337, 20.72], [1.736, 3.029, 24.22], [6.994, 9.576, 24.596], [8.468, 5.677, 18.56], [3.655, 3.14, 20.508], [3.491, 7.137, 24.643], [1.801, 7.826, 18.838], [4.76, 0.36, 18.935], [5.317, 4.344, 20.549], [2.467, 1.931, 16.052], [3.504, 6.896, 19.205], [10.488, 1.882, 24.644], [3.489, 5.694, 23.118], [8.74, 6.807, 22.832], [4.091, 4.523, 17.176], [10.379, 1.441, 18.793], [8.738, 1.56, 22.831], [1.816, 4.399, 20.412], [3.802, 6.729, 16.923], [3.493, 9.579, 24.594], [10.492, 7.134, 24.647], [3.245, 0.104, 15.806], [8.708, 9.682, 20.435], [5.246, 9.527, 22.638], [5.239, 1.556, 22.834], [7.026, 5.568, 21.049], [8.742, 8.28, 24.221], [6.988, 5.692, 23.121], [1.206, 2.638, 19.797], [10.152, 8.14, 20.541], [3.488, 0.443, 23.117], [6.979, 4.325, 24.597], [1.745, 9.528, 22.633], [2.486, 5.048, 18.605], [5.235, 3.031, 24.222], [6.911, 0.044, 20.985], [5.122, 5.369, 18.857], [5.086, 9.621, 20.44], [8.73, 4.279, 22.639], [6.993, 7.133, 24.648], [1.736, 4.278, 22.637], [3.168, 1.486, 19.428], [10.481, 4.325, 24.593], [3.484, 4.328, 24.594], [3.12, 3.844, 15.549], [1.033, 2.114, 14.606], [10.314, 9.687, 15.457], [6.62, 7.903, 17.625], [6.528, 3.121, 19.624], [3.614, 2.563, 17.702], [6.504, 0.904, 16.833], [3.483, 8.672, 16.345], [0.504, 5.418, 15.479], [3.872, 5.081, 12.783], [6.462, 7.952, 14.326], [7.509, 4.047, 14.19], [7.655, 8.213, 15.932], [6.044, 4.034, 16.749], [10.251, 0.933, 12.684]]}, "structure_after_r2SCAN": {"cell_angstrom": [10.5, 10.5, 30.0], "elements": "O Si O O Si O O O Si O O O Si Si O O Si O O Si Si Si O O O O O O O Si Si O O Si O Si Si O Si O O O O O O O Si O O Si O Si O Si O Si O O O Si O O O Si O O Si Si O O O O O O Hf O O Hf O Hf O Hf O O Hf O O O O O O Hf O O Hf Hf O O Hf O Hf O O O O O O Hf Hf Hf O Hf O Hf Hf O Hf O O O O Hf O O O Hf Hf O O Hf O O O Hf O O Hf O O O Hf O O O O Cs Hg O O Cs Hg Cs Cs Hg Hg O O O", "tags": "11101001111001111000000001101101110011010000100011111010011010010000101122212222121121212211212111112211211111222112112211221221122212111222122111111111111111", "positions_angstrom": [[10.072, 8.187, 12.498], [10.501, 0.097, 11.322], [5.972, 6.156, 9.259], [5.727, 4.44, 7.44], [4.908, 8.803, 11.511], [9.86, 3.636, 6.04], [4.069, 10.345, 7.778], [8.14, 7.649, 10.736], [0.976, 2.091, 13.081], [6.865, 3.825, 9.791], [5.328, 7.924, 12.79], [3.89, 1.062, 5.436], [5.192, 7.603, 6.224], [6.091, 0.912, 10.876], [0.831, 4.769, 10.073], [3.169, 5.845, 9.341], [1.543, 6.092, 9.428], [2.062, 2.992, 5.789], [9.553, 6.292, 6.198], [6.739, 4.906, 8.597], [4.602, 10.347, 6.233], [10.162, 10.208, 6.666], [0.714, 2.523, 7.976], [4.682, 3.587, 5.352], [3.867, 2.398, 7.694], [7.878, 6.895, 13.284], [2.404, 1.606, 12.472], [0.279, 1.008, 5.868], [8.843, 2.223, 9.01], [8.588, 8.727, 9.551], [3.622, 2.554, 6.075], [1.169, 7.312, 10.407], [4.93, 1.558, 11.823], [8.925, 7.128, 12.077], [6.201, 0.14, 6.401], [4.479, 6.776, 9.068], [1.157, 8.05, 11.906], [0.477, 1.382, 10.408], [4.22, 1.172, 8.72], [3.189, 1.084, 9.959], [7.399, 4.626, 5.464], [4.439, 8.884, 5.526], [8.222, 4.952, 7.911], [5.248, 6.187, 5.429], [5.712, 1.26, 9.328], [1.017, 6.368, 7.905], [5.783, 4.693, 5.847], [9.318, 7.638, 8.533], [9.817, 5.776, 11.994], [10.423, 4.433, 11.38], [3.72, 9.819, 11.927], [3.457, 0.865, 11.557], [9.273, 9.888, 10.514], [8.778, 4.847, 6.364], [6.161, 9.809, 11.102], [7.301, 9.563, 6.903], [8.658, 9.953, 6.125], [0.772, 3.592, 12.452], [2.088, 7.384, 12.95], [10.303, 7.266, 7.289], [7.466, 1.653, 11.21], [10.142, 0.188, 8.22], [4.367, 7.405, 7.594], [8.04, 2.828, 10.257], [7.586, 9.566, 8.506], [0.325, 8.695, 6.635], [10.347, 1.604, 8.987], [0.586, 2.57, 6.36], [9.096, 3.581, 11.161], [6.732, 8.081, 6.501], [1.265, 9.625, 11.43], [4.45, 7.91, 10.243], [8.647, 10.698, 22.61], [5.148, 7.976, 22.81], [1.648, 9.45, 24.195], [5.103, 9.185, 19.036], [3.39, 3.054, 24.619], [10.394, 1.613, 23.089], [5.141, 5.446, 22.613], [10.394, 6.862, 23.096], [0.021, 6.601, 20.868], [5.15, 9.449, 24.2], [3.406, 6.792, 20.896], [1.594, 1.243, 19.007], [6.896, 1.612, 23.096], [7.713, 9.203, 19.708], [6.894, 3.051, 24.624], [8.897, 3.886, 18.114], [10.398, 10.745, 24.562], [1.646, 7.975, 22.808], [0.878, 2.93, 17.186], [8.734, 7.602, 20.347], [1.644, 2.726, 22.803], [10.347, 1.466, 20.879], [8.642, 4.198, 24.2], [1.423, 10.275, 20.424], [3.372, 1.447, 21.048], [9.023, 11.588, 18.604], [7.465, 5.136, 18.272], [3.301, 9.45, 20.694], [1.642, 4.198, 24.197], [6.901, 10.745, 24.573], [8.518, 6.763, 18.567], [3.586, 4.275, 20.491], [3.397, 8.306, 24.619], [1.722, 8.999, 18.777], [4.669, 1.448, 18.928], [5.236, 5.467, 20.541], [2.464, 2.886, 16.092], [3.4, 8.04, 19.181], [10.394, 3.051, 24.62], [3.396, 6.862, 23.094], [8.647, 7.976, 22.808], [3.823, 5.632, 17.207], [10.342, 2.599, 18.859], [8.644, 2.729, 22.807], [1.724, 5.523, 20.469], [3.677, 7.803, 16.862], [3.4, 10.748, 24.571], [10.399, 8.303, 24.624], [3.484, 1.17, 15.951], [8.625, 10.832, 20.429], [5.153, 10.696, 22.614], [5.146, 2.725, 22.81], [6.93, 6.76, 20.969], [8.649, 9.449, 24.197], [6.895, 6.861, 23.098], [1.132, 3.779, 19.859], [10.112, 9.303, 20.587], [3.395, 1.612, 23.093], [6.885, 5.494, 24.574], [1.652, 10.697, 22.61], [2.36, 6.15, 18.536], [5.142, 4.2, 24.199], [6.816, 1.127, 20.918], [5.052, 6.343, 18.709], [4.988, 10.74, 20.452], [8.636, 5.448, 22.616], [6.899, 8.302, 24.625], [1.642, 5.447, 22.614], [3.119, 2.624, 19.434], [10.387, 5.494, 24.57], [3.391, 5.497, 24.571], [2.987, 4.782, 15.506], [1.137, 2.27, 14.618], [10.351, 10.318, 16.495], [6.523, 9.013, 17.608], [6.481, 4.226, 19.671], [3.629, 3.659, 17.698], [6.546, 1.978, 16.943], [3.528, 9.758, 16.396], [0.558, 6.426, 15.416], [3.745, 5.21, 12.78], [6.297, 8.849, 14.303], [7.021, 5.969, 14.875], [7.489, 9.234, 15.817], [6.217, 5.179, 16.537], [10.325, 0.938, 12.725]]}, "run_times": ["melt and quench of 2 cells with the learned potential PET-MAD, 64 runs (158 atoms): 2,548 to 8,130 s each on 4 vCPUs (AMD EPYC, Intel Xeon).", "r²SCAN relaxation, 119 runs (158 atoms): 164 to 1,508 s each on 16 vCPUs (AMD EPYC, Intel Xeon).", "HSE06 single point, 3 runs (158 atoms): 474 to 675 s each on 16 vCPUs (AMD EPYC)."]}